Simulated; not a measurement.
{"material": "amorphous Hf₉₁Te₉ oxide", "nominal_atomic_percent": {"Hf": 30.33, "O": 66.67, "Te": 3.0}, "how_its_cells_were_made": "The learned potential PET-MAD-S 1.6 cooled 6 melts of about 99 atoms (starting temperature 4200 to 4500 K) at 93 to 99 K/ps, with its pressure corrected to DFT's, to 45% of their starting temperature, and then to 300 K in a few ps. VASP, in r²SCAN+rVV10 without spin, then relaxed each glass's atoms and volume at 0 K. Springs kept the hot anions from pairing. So fast a quench leaves more disorder than a real glass has, and the composition may really crystallise or unmix.", "cell": "Number 1 of 6. One cell's values scatter about the glass's.", "atoms_in_the_cell": {"Hf": 30, "O": 66, "Te": 3}, "structure": {"method": "A learned potential's quench, last relaxed in r²SCAN+rVV10 by our DFT code.", "cubic_cell_side_angstrom": 10.718, "positions_angstrom": {"Hf": [[4.63, 2.58, 2.05], [7.15, 3.75, 5.04], [9.65, 1.95, 7.18], [10.21, 3.78, 0.16], [5.21, 9.58, 2.85], [7.13, 2.08, 10.19], [2.01, 8.6, 2.71], [0.83, 5.31, 8.42], [1.58, 5.39, 1.92], [8.07, 1.32, 2.4], [5.22, 2.0, 7.56], [6.0, 9.47, 8.62], [2.97, 7.72, 10.28], [8.16, 4.71, 8.19], [4.6, 5.76, 7.57], [9.87, 0.21, 10.08], [9.76, 6.76, 5.41], [2.14, 2.9, 4.83], [2.03, 1.4, 7.61], [5.95, 5.15, 10.5], [1.24, 1.48, 2.09], [6.56, 7.33, 5.79], [9.99, 3.84, 3.29], [3.86, 9.03, 6.0], [6.95, 10.71, 5.63], [4.51, 5.43, 3.61], [1.09, 9.01, 7.93], [2.09, 6.21, 5.38], [3.45, 10.64, 0.19], [8.8, 7.95, 8.34]], "O": [[0.28, 0.46, 8.15], [1.18, 10.18, 4.02], [5.79, 9.03, 4.9], [8.38, 2.59, 3.97], [1.03, 3.43, 1.66], [6.79, 3.05, 8.35], [4.19, 6.12, 9.77], [6.82, 0.21, 3.6], [2.18, 8.0, 6.38], [6.34, 6.38, 3.91], [3.02, 1.98, 3.3], [6.1, 5.12, 6.25], [10.19, 8.3, 6.82], [1.96, 10.38, 1.53], [2.81, 6.63, 3.31], [8.18, 0.53, 0.46], [1.1, 4.7, 3.97], [6.75, 8.53, 2.14], [3.61, 4.51, 1.98], [10.2, 5.28, 1.79], [1.11, 5.01, 10.45], [3.52, 9.32, 4.01], [4.81, 0.46, 1.72], [3.51, 1.51, 9.1], [9.98, 0.43, 2.37], [3.41, 2.08, 6.3], [0.76, 2.35, 6.34], [0.31, 5.57, 6.42], [8.77, 0.61, 6.07], [9.99, 3.72, 8.73], [6.61, 2.28, 1.52], [5.59, 3.66, 3.6], [1.74, 3.27, 8.56], [8.22, 7.82, 4.43], [6.34, 2.01, 5.86], [8.73, 1.38, 8.94], [6.54, 5.87, 8.76], [8.78, 5.14, 4.36], [5.11, 7.89, 7.44], [2.6, 10.25, 7.12], [2.64, 5.53, 7.32], [5.96, 0.76, 9.19], [3.37, 4.52, 4.96], [4.31, 6.82, 5.46], [10.58, 8.63, 2.27], [7.41, 9.03, 6.96], [6.21, 5.98, 1.51], [5.18, 3.27, 10.71], [8.19, 6.49, 6.82], [0.26, 1.68, 0.09], [1.79, 7.24, 1.08], [10.15, 9.07, 9.33], [0.61, 7.38, 4.35], [9.58, 6.17, 8.91], [3.0, 1.93, 0.73], [4.51, 9.15, 9.84], [3.82, 8.73, 1.47], [8.59, 3.57, 6.54], [4.4, 3.81, 8.28], [2.09, 9.58, 9.76], [5.25, 10.62, 6.88], [7.9, 4.16, 10.33], [1.57, 7.24, 8.88], [9.19, 2.9, 1.65], [0.45, 2.22, 3.83], [7.45, 8.67, 9.6]], "Te": [[3.18, 3.37, 9.86], [10.12, 9.75, 3.69], [7.63, 6.95, 2.58]]}}, "density": {"method": "The volume that VASP's r²SCAN+rVV10 gave after the learned potential's quench.", "known_error": "It was 4% from the measured density (root mean square) in 45 oxide glasses and dense films.", "g_per_cm3": 9.16}, "thermal_conductivity": {"method": "Calculated by the harmonic theory of Allen and Feldman, in r²SCAN+rVV10 without spin, by our plane-wave PAW DFT code. That relaxed the cell's atoms again at its volume, to 0.003 eV/Å, and found its force constants by perturbation theory, at 500 eV and Γ. They were interpolated to 4×4×4 wavevectors, with the long-ranged forces of the Born charges. A mode's diffusivity sums its couplings to the others by the heat flux, and we gave that sum's delta function a Gaussian's standard deviation of 1.1 meV, which is four spacings of the lower half of the modes. The modes have Bose–Einstein statistics, and the structure is frozen at every temperature. Anharmonicity, the long free paths of sound waves, any electrons' heat and a film's interfaces are left out.", "known_error": "It usually reads low, and it failed its check on films. For about 55 bulk oxide glasses at room temperature, it gave a median 0.8 of the measured value, and 0.65 to 1.1 for eight in ten. About a quarter of those were measured as diffusivities, which we multiplied by our own heat capacities. For 19 oxide and nitride films the median was 0.8 too, but that range was 0.5 to 1.6, and it predicted the changes between one laboratory's films no better than assuming none. In–Zn and In–Ga–Zn oxides read 0.45 to 0.75, and no oxide of Hf or Zr could be checked. Other temperatures are nearly unchecked, and the cold values can be much lower still, as Si₃N₄'s was at 100 K.", "at_300_k_w_per_m_k": 0.844, "along_x_y_and_z_at_300_k_w_per_m_k": [0.854, 0.839, 0.84], "by_temperature_w_per_m_k": {"100 K": 0.404, "150 K": 0.564, "200 K": 0.688, "250 K": 0.779, "300 K": 0.844, "400 K": 0.926, "500 K": 0.971, "600 K": 0.997}}, "dielectric_response": {"method": "Perturbation theory in r²SCAN+rVV10 by our DFT code, on a shifted 2×2×2 mesh, with the ions' part from the harmonic modes at Γ. One soft mode can dominate that part in a cell.", "known_error": "These weren't themselves checked against measurements. In 356 oxide cells both constants were a median 2% above those of a method in VASP, whose static constant erred by about 25% against measured oxides. That one was 1.6 to 1.8 times too high for five of nine films with much La or Zr, and only 0.4 to 0.6 of the four highest measured constants, those of Nb₂O₅, SrTa₂O₆, LaLuO₃ and a bismuth borate.", "electronic_dielectric_constant": 4.44, "static_dielectric_constant": 18.8, "mean_born_charges_e": {"Hf": 4.98, "O": -2.46, "Te": 4.26}}, "run_times": ["r²SCAN+rVV10 relaxation, perturbation theory with a field and Allen–Feldman sums in our DFT code (99 atoms): 857 s on 16 vCPUs (AMD EPYC)."]}